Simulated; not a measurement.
{"material": "amorphous Y₀.₇Lu₀.₃O₁.₅ on GaN", "family": "amorphous insulators on GaN and silicon carbide", "design": {"channel": "GaN", "host": "Y", "guest": "Lu", "share": 0.3, "nitrogen": 0}, "what": "one cell of amorphous Y₀.₇Lu₀.₃O₁.₅", "formula": "Lu12Y28O60", "method": "Quenched from the melt with the learned potential PET-MAD, which also gave the vibrations, and relaxed with its cell in r²SCAN (our DFT code). The gap with vibrations is from one snapshot, so its difference from the gap at rest is noisy. A gap is at Γ. It passes over one filled level for every 20 anions, and up to as many empty ones that are spread over fewer than ten atoms. The optical permittivity is from r²SCAN in VASP.", "check_against_measurements": {"summary": "Barriers for holes were compared with 18 photoemission values from three groups, mostly of simple oxides on GaN. A change of insulator within one group's values was 0.63 eV off, against 1.03 eV for predicting no change, but among the metal oxides alone it was hardly better than predicting no change. Barriers for electrons failed the same check (1.6 eV off, no better than no change), and oxynitrides, the interface's own dipole and the other properties are unchecked.", "properties": {"barrier for holes": {"bar": "missed, with an error in a change of 0.63 eV, where 0.5 was allowed and predicting no change gives 1.03", "least_change_taken_as_resolved": "0.65 eV"}}, "failed": {"barrier for electrons": "an error in a change of 1.63 eV, against a bar of 0.50 and 1.60 for predicting no change"}}, "known_limit": "Against 12 measured cases on GaN and SiC, ten of this method's conduction edges were within about 0.8 eV, as often high as low. MgO's was about 3 eV too low, and that of an oxide of Al and Ti 1.5 eV too high. So a change in the barrier for electrons between insulators was no better than predicting none.", "caveats": ["By our own rule, a cell is partly crystallised if its cations' strongest Bragg peak is over half a perfect crystal's. Glassy ones have 0.15 to 0.4 of it, and some lie between.", "The hybrid's gaps of these glasses can miss those of real films by about 2 eV either way. Silica's is 9.9 eV against a measured 8.9 (Afanas'ev and Stesmans, 2000), and MgO's barriers on GaN are 2.3 eV for holes and 0.1 for electrons, against a measured 1.2 and 2.8 (Supardan and colleagues, 2019)."], "quench_ps": 13.8, "partly_crystallised": false, "density_g_cm3": 6.253, "optical_permittivity_zz": 3.796, "gap_ev": {"r2scan": 3.945, "hse06": 4.969, "dielectric_dependent_pbe0": 5.82, "dielectric_dependent_pbe0_with_vibrations": 5.584}, "cations": {"Lu": {"anions_around": 6.167, "median_bond_angstrom": 2.24}, "Y": {"anions_around": 6.143, "median_bond_angstrom": 2.293}}, "largest_force_left_ev_angstrom": 0.058, "structure_from_learned_potential": {"lattice_angstrom": [[11.397, 0.0, 0.0], [0.0, 11.397, 0.0], [0.0, 0.0, 11.397]], "sites_fractional": [["Lu", 0.492, 0.4253, 0.7547], ["Lu", 0.3064, 0.9783, 0.7918], ["Lu", 0.0151, 0.3135, 0.4997], ["Y", 0.6886, 0.6109, 0.9836], ["Y", 0.31, 0.4914, 0.499], ["O", 0.4327, 0.5863, 0.6306], ["O", 0.5381, 0.6565, 0.0994], ["Y", 0.9845, 0.047, 0.3513], ["O", 0.6272, 0.1106, 0.4772], ["O", 0.9247, 0.0325, 0.7396], ["O", 0.704, 0.1242, 0.9356], ["O", 0.239, 0.6352, 0.0994], ["O", 0.9645, 0.7585, 0.6267], ["Lu", 0.543, 0.2711, 0.5176], ["O", 0.3549, 0.1209, 0.1673], ["O", 0.6372, 0.2005, 0.2109], ["O", 0.6719, 0.5184, 0.6689], ["O", 0.4722, 0.4019, 0.0899], ["Y", 0.6394, 0.8004, 0.1859], ["O", 0.3614, 0.8478, 0.2472], ["Y", 0.3953, 0.9599, 0.0829], ["O", 0.0767, 0.1392, 0.1994], ["Lu", 0.1812, 0.5062, 0.226], ["O", 0.3725, 0.5547, 0.3278], ["Y", 0.794, 0.1211, 0.5939], ["O", 0.6189, 0.4005, 0.4054], ["Y", 0.1791, 0.7974, 0.309], ["Y", 0.4454, 0.7424, 0.3839], ["O", 0.3923, 0.1921, 0.4115], ["O", 0.012, 0.3573, 0.8816], ["O", 0.9736, 0.737, 0.9417], ["O", 0.9362, 0.5176, 0.6849], ["O", 0.8228, 0.9274, 0.2568], ["Y", 0.5188, 0.0812, 0.3038], ["O", 0.0841, 0.8619, 0.1507], ["Y", 0.8883, 0.566, 0.2511], ["Y", 0.1491, 0.4554, 0.7805], ["Y", 0.3798, 0.5522, 0.9909], ["O", 0.7309, 0.7375, 0.8302], ["O", 0.1719, 0.843, 0.7531], ["Y", 0.541, 0.9542, 0.583], ["O", 0.5702, 0.9009, 0.3848], ["O", 0.3215, 0.4017, 0.8656], ["O", 0.797, 0.6854, 0.1373], ["O", 0.6451, 0.2722, 0.6791], ["Y", 0.9019, 0.6779, 0.7779], ["Y", 0.0045, 0.6118, 0.5126], ["Y", 0.3506, 0.2572, 0.9994], ["O", 0.8828, 0.4522, 0.4207], ["O", 0.5298, 0.2976, 0.8947], ["Y", 0.7739, 0.3065, 0.2991], ["O", 0.2843, 0.7408, 0.479], ["O", 0.8812, 0.1998, 0.4182], ["Lu", 0.6658, 0.3177, 0.0329], ["O", 0.244, 0.9212, 0.9704], ["O", 0.9051, 0.2637, 0.6541], ["O", 0.9279, 0.0022, 0.0057], ["O", 0.6447, 0.767, 0.56], ["O", 0.6141, 0.6556, 0.3349], ["Y", 0.2733, 0.1886, 0.5785], ["Y", 0.5404, 0.499, 0.2402], ["Y", 0.0485, 0.9291, 0.6199], ["O", 0.0721, 0.6338, 0.3264], ["O", 0.396, 0.3482, 0.6038], ["O", 0.4186, 0.0758, 0.9185], ["O", 0.1525, 0.1745, 0.9496], ["Lu", 0.7658, 0.8481, 0.4318], ["Y", 0.0429, 0.1875, 0.7823], ["Y", 0.1602, 0.7499, 0.9637], ["Y", 0.2809, 0.7114, 0.6726], ["O", 0.4263, 0.0897, 0.6641], ["O", 0.749, 0.4419, 0.9172], ["O", 0.8755, 0.9722, 0.5067], ["O", 0.1689, 0.5592, 0.6094], ["O", 0.2202, 0.3429, 0.132], ["O", 0.8482, 0.2431, 0.1223], ["O", 0.2411, 0.622, 0.8494], ["O", 0.4319, 0.8421, 0.7122], ["O", 0.1411, 0.3086, 0.6547], ["Y", 0.7899, 0.9565, 0.8584], ["Lu", 0.1038, 0.0289, 0.0536], ["Lu", 0.5619, 0.1395, 0.8097], ["Y", 0.704, 0.5652, 0.485], ["O", 0.0108, 0.4604, 0.1598], ["O", 0.1761, 0.3917, 0.3911], ["O", 0.0959, 0.9138, 0.428], ["O", 0.5711, 0.9761, 0.1497], ["O", 0.8442, 0.6824, 0.4159], ["O", 0.734, 0.8785, 0.0275], ["Lu", 0.9064, 0.8302, 0.0944], ["Lu", 0.8003, 0.3954, 0.7422], ["O", 0.7212, 0.453, 0.1753], ["Lu", 0.0263, 0.3034, 0.0648], ["Y", 0.2325, 0.2221, 0.2876], ["Y", 0.7531, 0.0644, 0.113], ["Y", 0.5732, 0.6955, 0.7203], ["O", 0.123, 0.1638, 0.4469], ["O", 0.5249, 0.5779, 0.8687], ["O", 0.67, 0.0059, 0.7117], ["O", 0.1761, 0.0705, 0.6943]]}, "structure_after_r2scan": {"lattice_angstrom": [[11.14, -0.268, -0.105], [-0.268, 11.673, 0.111], [-0.105, 0.111, 11.34]], "sites_fractional": [["Lu", 0.501, 0.41, 0.7765], ["Lu", 0.3098, 0.9723, 0.7891], ["Lu", 0.0194, 0.3079, 0.4964], ["Y", 0.6907, 0.6184, 0.9807], ["Y", 0.3209, 0.4805, 0.4976], ["O", 0.4641, 0.6061, 0.5758], ["O", 0.5349, 0.6532, 0.0899], ["Y", 0.9804, 0.0443, 0.3472], ["O", 0.6282, 0.1206, 0.4788], ["O", 0.9276, 0.0251, 0.7322], ["O", 0.7122, 0.1159, 0.9298], ["O", 0.2334, 0.6313, 0.0898], ["O", 0.9685, 0.7496, 0.6174], ["Lu", 0.545, 0.2722, 0.5258], ["O", 0.3377, 0.1131, 0.1669], ["O", 0.6311, 0.2024, 0.2127], ["O", 0.7205, 0.552, 0.6849], ["O", 0.4742, 0.4078, 0.0908], ["Y", 0.6254, 0.8046, 0.1805], ["O", 0.3691, 0.8384, 0.243], ["Y", 0.3897, 0.9608, 0.0834], ["O", 0.0682, 0.1433, 0.1959], ["Lu", 0.181, 0.5084, 0.2264], ["O", 0.3675, 0.5598, 0.3256], ["Y", 0.8018, 0.1117, 0.589], ["O", 0.6124, 0.4073, 0.4132], ["Y", 0.1796, 0.8008, 0.3096], ["Y", 0.4469, 0.7403, 0.3997], ["O", 0.3922, 0.1971, 0.4133], ["O", 0.9923, 0.3451, 0.8766], ["O", 0.959, 0.7343, 0.9353], ["O", 0.9633, 0.5153, 0.7008], ["O", 0.8223, 0.9247, 0.2529], ["Y", 0.5157, 0.0812, 0.3085], ["O", 0.0844, 0.8644, 0.1491], ["Y", 0.8861, 0.5642, 0.2517], ["Y", 0.1439, 0.4534, 0.7754], ["Y", 0.3737, 0.5515, 0.9878], ["O", 0.7264, 0.7532, 0.8321], ["O", 0.1743, 0.8347, 0.7472], ["Y", 0.5421, 0.9556, 0.5819], ["O", 0.5705, 0.9067, 0.39], ["O", 0.3226, 0.3996, 0.8678], ["O", 0.7908, 0.6875, 0.1416], ["O", 0.6408, 0.2924, 0.6948], ["Y", 0.8844, 0.6716, 0.763], ["Y", 0.0066, 0.6009, 0.5116], ["Y", 0.3453, 0.257, 0.0029], ["O", 0.9009, 0.4418, 0.4194], ["O", 0.5273, 0.2858, 0.9104], ["Y", 0.7715, 0.3059, 0.3087], ["O", 0.2791, 0.765, 0.4831], ["O", 0.8822, 0.1932, 0.4149], ["Lu", 0.6642, 0.3273, 0.0478], ["O", 0.2367, 0.9186, 0.9646], ["O", 0.9036, 0.2604, 0.6539], ["O", 0.9296, 0.0039, 0.0028], ["O", 0.65, 0.7778, 0.5628], ["O", 0.6128, 0.6692, 0.3327], ["Y", 0.2737, 0.1867, 0.5821], ["Y", 0.5379, 0.5097, 0.2395], ["Y", 0.0489, 0.9232, 0.6135], ["O", 0.0755, 0.6325, 0.3263], ["O", 0.402, 0.3496, 0.6157], ["O", 0.4193, 0.0709, 0.9184], ["O", 0.1538, 0.1806, 0.951], ["Lu", 0.7689, 0.8348, 0.4256], ["Y", 0.0428, 0.1791, 0.7833], ["Y", 0.1527, 0.7457, 0.954], ["Y", 0.2802, 0.7116, 0.6678], ["O", 0.43, 0.0881, 0.6614], ["O", 0.7413, 0.4489, 0.9216], ["O", 0.874, 0.966, 0.5033], ["O", 0.1846, 0.5514, 0.6018], ["O", 0.2203, 0.3477, 0.1329], ["O", 0.8404, 0.2495, 0.1252], ["O", 0.2377, 0.6186, 0.8438], ["O", 0.4355, 0.8399, 0.715], ["O", 0.1443, 0.3031, 0.6573], ["Y", 0.7886, 0.9521, 0.8566], ["Lu", 0.1088, 0.0319, 0.0565], ["Lu", 0.5664, 0.1394, 0.8125], ["Y", 0.6802, 0.5724, 0.4978], ["O", 0.0049, 0.4591, 0.157], ["O", 0.1797, 0.3859, 0.3894], ["O", 0.0935, 0.9167, 0.4206], ["O", 0.5692, 0.9829, 0.1528], ["O", 0.8386, 0.6655, 0.4217], ["O", 0.7248, 0.88, 0.0283], ["Lu", 0.9023, 0.832, 0.0921], ["Lu", 0.8231, 0.3914, 0.7594], ["O", 0.7201, 0.4532, 0.1876], ["Lu", 0.0208, 0.3038, 0.0666], ["Y", 0.2305, 0.2244, 0.2881], ["Y", 0.7509, 0.0668, 0.1098], ["Y", 0.5741, 0.7024, 0.7204], ["O", 0.1239, 0.16, 0.4477], ["O", 0.5209, 0.5755, 0.8578], ["O", 0.6705, 0.0131, 0.7104], ["O", 0.1762, 0.0658, 0.6976]]}, "run_times": ["r²SCAN and HSE06 on the channel's crystal in our DFT code (4 atoms): 11 s on 16 vCPUs (Intel Xeon).", "melt, quench and vibrations of the glass with PET-MAD, 6 runs (100 atoms): 2,260 to 3,544 s each on 4 vCPUs (AMD EPYC).", "r²SCAN relaxation of the glass in our DFT code, 6 runs (100 atoms): 144 to 1,182 s each on 16 vCPUs (AMD EPYC, Intel Xeon).", "levels of the glass in our DFT code, once with HSE06 and twice with dielectric-dependent PBE0, 6 runs (100 atoms): 409 to 919 s each on 16 vCPUs (AMD EPYC, Intel Xeon).", "melt and quench of the insulator on the channel with PET-MAD, 10 runs (277 atoms): 638 to 1,367 s each on 16 vCPUs (AMD EPYC, Intel Xeon).", "r²SCAN relaxation of the stack in our DFT code, 10 runs (367 atoms): 310 to 1,149 s each on 16 vCPUs (AMD EPYC, Intel Xeon)."]}